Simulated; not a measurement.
{"formula": "BiRuO4", "space_group": "Pc", "property": "electric field gradients and quadrupole couplings", "method": {"name": "r²SCAN", "program": "dft", "known_error": "In our tests on 74 crystals, none a known magnet or with a U, 83 quadrupole couplings lay typically 10% from the measured ones, but small ones can be far off, and in four salts with nearly degenerate d orbitals Fe's Mössbauer splittings were mostly 1.6 to 3 times too large."}, "notes": ["The gradients are for atoms at rest. Vzz is the tensor's principal value of largest size. A coupling is the size of eQVzz/h, for the isotope's tabulated quadrupole moment Q (Stone, IAEA, INDC(NDS)-0833, 2021, and for Bi arXiv:2503.19488). A site's number counts its element's sites in the structure's order. The gradients are calculated with harder PAW data than usual, which can change the gradients at elements other than Bi by about a tenth.", "Spin–orbit coupling is left out, which can move the gradients at and beside Bi. In our tests it moved some heavy elements' by next to nothing, and Bi's in Bi₂Se₃ by over half.", "The gradients are those of the magnetic state, whose order, uneven filling of the orbitals or slight distortion can give a site a gradient or an asymmetry that the structure's symmetry forbids. Where it makes a site's atoms differ, the largest is given. An NQR line leaves out the hyperfine field of that order, which would split it.", "The remaining notes are on the crystal's structure and ground state.", "The magnetic orders were compared without spin–orbit coupling, which is strong on Ru, and can change which is lowest.", "r²SCAN can choose the wrong magnetic order, or give one to a crystal that really has none."], "caution": "Some of these results are doubtful; see the notes after them.", "structure": {"cell": {"a": 5.62, "b": 5.041, "c": 5.48, "beta": 102.64}, "sites": [["Bi", "2a", 0, 0.2203, 0], ["Ru", "2a", 0.4459, 0.2597, 0.5354], ["O", "2a", 0.1081, 0.3727, 0.4154], ["O", "2a", 0.3057, 0.0336, 0.7803], ["O", "2a", 0.5471, 0.4771, 0.2892], ["O", "2a", 0.7439, 0.083, 0.6356]], "relaxed_in": "r²SCAN", "starting_structure": "a calculated one from the Alexandria database"}, "values": {"sites": {"Bi": {"Vzz_1e21_V_per_m2": 31.8, "asymmetry": 0.17, "Vzz_axis": "at 83° to its shortest bond (to O)", "isotope": "209Bi", "quadrupole_coupling_size_MHz": 325, "highest_NQR_line_MHz": 54.0}, "Ru": {"Vzz_1e21_V_per_m2": -11.6, "asymmetry": 0.03, "isotope": "101Ru", "quadrupole_coupling_size_MHz": 129, "highest_NQR_line_MHz": 38.7}, "O1": {"Vzz_1e21_V_per_m2": -5.45, "asymmetry": 0.56, "isotope": "17O", "quadrupole_coupling_size_MHz": 3.37, "highest_NQR_line_MHz": 0.959}, "O2": {"Vzz_1e21_V_per_m2": 5.55, "asymmetry": 0.34, "isotope": "17O", "quadrupole_coupling_size_MHz": 3.43, "highest_NQR_line_MHz": 1.01}, "O3": {"Vzz_1e21_V_per_m2": 8.04, "asymmetry": 0.24, "isotope": "17O", "quadrupole_coupling_size_MHz": 4.97, "highest_NQR_line_MHz": 1.48}, "O4": {"Vzz_1e21_V_per_m2": -6.0, "asymmetry": 0.92, "isotope": "17O", "quadrupole_coupling_size_MHz": 3.71, "highest_NQR_line_MHz": 0.994}}}, "ground_state": {"method": "r²SCAN", "program": "dft", "energy_above_hull_meV_per_atom": 67, "magnetic_order": "antiferromagnetic"}, "notes_on_the_results": {"notes": ["By Löwdin's projections, Bi's p orbital along the axis of Vzz holds 0.48 electrons, and the two across it 0.53 each on average. These counts move charge from anions to cations, so they compare only between sites with like neighbours, and to about 0.03 electron. In our tests an imbalance of under 0.2 electron followed the gradient poorly.", "Where the asymmetry is near 1, Vzz's sign and axis say little.", "The remaining notes are on the crystal's structure and ground state.", "The crystal's relaxation began in space group P2_1/c with 12 atoms in the primitive cell, and didn't keep that symmetry.", "The crystal lies 67 meV per atom above another structure of this formula, one from Alexandria in space group P2_1/c.", "The pattern of the opposed spins is in doubt, since the order that was lowest in rougher runs seems to lack a change of structure by which the ground state gained.", "Without a U, the gap in r²SCAN of a compound with moments on an open d shell can be several times too narrow."]}, "run_times": {"this_property": ["r²SCAN single point with electric field gradients (24 atoms, 320 k-points, spin-polarised, 800 eV cutoff): 2.4 min on 16 vCPUs (AMD EPYC).", "r²SCAN single point (24 atoms, 320 k-points, spin-polarised): 88 s on 16 vCPUs (AMD EPYC).", "Together these used 61 vCPU-minutes."]}}